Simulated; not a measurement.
{"step": "Si2H6* + Cl* → SiH3SiH2* + HCl*", "face": "CoSi(100)", "about": "Part of a network of reactions for the thermal atomic layer deposition of CoSi on itself. The slab was cut from the crystal at rev-vdW-DF2's lattice (a = 4.419 Å), and is 7.5 Å thick, with its lowest 50% of atoms held and Co and Si outermost. In rev-vdW-DF2 it had the lowest surface energy, by only 1 to 3%, of 29 endings of 6 low-index faces that aren't polar, each in its smallest cell, at chemical potentials midway between those of the film's equilibria with its two neighbouring solids. In rev-vdW-DF2's tests of this slab with Cl, CO and an adatom, a finer k-mesh than the energies' moved an energy of adsorption by up to 0.008 eV (0.5%), a wider cell (where the site was the same) by 0.005 eV (0.3%), and more held layers by 0.01 eV (0.7%), where the percentages are of those energies' mean size. The clean slab has no moment in rev-vdW-DF2, but r²SCAN+rVV10 has a magnetic state that is 20 meV an atom lower, which isn't used.", "method": "Plane-wave PAW DFT in our DFT code. rev-vdW-DF2 made the structures and vibrations, from starts that learned potentials proposed, and r²SCAN+rVV10, optB88-vdW and RPBE are single points on those structures. optB88-vdW is close kin to rev-vdW-DF2, so their agreement shows little, and RPBE has no dispersion, so it binds large fragments too weakly. A star marks what is adsorbed. Each fragment is alone in its cell on a clean face, where a film that grows is crowded and rough. Energies are electronic, with no zero-point energy unless they say so. The slab is Co48Si48, with its lowest 48 atoms held, in a cell of 1.17 nm² by 25 Å, with a dipole correction. Its k-mesh is 2×2 shifted for structures and 3×3 for energies, which are extrapolated from a Gaussian smearing of 0.2 eV. Each energy had a search for lower electronic states. rev-vdW-DF2's also tested for a magnet, and the other methods have spin only where it found one. Wavenumbers are with the slab held still, so by the reduced mass the stretch of a bond to one of its atoms is too low, by up to about half where that atom is much the lighter. Reactants and products are each at their lowest found, and apart, from runs that aren't among those timed here. For a metal complex that any cycle doses, a whole silane, H2, O2, O3 and N2O, that is only among the forms in which it lands from the gas. Atoms count as bonded within 1.22 times the sum of their covalent radii plus 0.1 Å, and hollows of different stacking aren't told apart.", "search": "The learned potential PET-MAD began 18 scans and 40 guesses with the bonds half made, and refined the lowest, which it also tried at 24 other places. Another learned potential climbed from 32 copies of the lowest tops. DFT tried 2 of the lowest paths, and a lower one may exist. Moves between sites and conformers are taken to be faster than the step. One calculator jumped between all these structures, which is the likely cause of any warning on its trajectory's energy.", "known_errors": ["Against 15 barriers of small molecules on Ru, Rh, Ir and NiAl, derived from measurements (three are those of functionals that match molecular beams, one of them RPBE), the mean absolute error was 0.41 eV (46% of the mean size) in rev-vdW-DF2, 0.50 (55%) in r²SCAN+rVV10, 0.35 (39%) in optB88-vdW and 0.16 (18%) in RPBE. On average rev-vdW-DF2 put the 7 from the gas 0.56 eV (77%) too low, the 5 splittings on the surface 0.29 eV (31%) too low and the 3 recombinations 0.28 eV (22%) too high. In rev-vdW-DF2, 29 differences between them of over 0.2 eV (0.87 on average) were 58% off, and 86% had the right sign. So rev-vdW-DF2 missed our pass mark (0.2 eV and 25%, with differences under 50% off and 85% right in sign). RPBE met it. Trends between faces are barely tested. No measured case had a halogen, a precursor or a large ligand, or was on Mo or a silicide.", "A random 162 steps were searched again on PET-MAD alone, about three times as hard and from another seed. In rev-vdW-DF2 its top was over 0.1 eV lower (about 14% of a typical barrier) in 24, and that much higher in 11. Only 10 of the lower ones were converged saddles that lead to the products, and those were at most 0.5 eV lower.", "As a test of the program alone, VASP made r²SCAN+rVV10 single points on the same structures for 1099 steps of smaller fragments without spin. Its barriers differed from our DFT code's by a mean 0.004 eV (0.6% of their mean size), and by at most 0.03."], "outcome": "The top is a saddle that was converged on DFT's forces, with a negative curvature along its mode. DFT relaxations from its two sides gave the structures before and after it. Those could stop at 0.05 eV/Å, so either may be a shelf and no true minimum.", "top_above_the_reactants_eV": {"rev-vdW-DF2": 0.78, "r²SCAN+rVV10": 0.9, "optB88-vdW": 0.83, "RPBE": 0.86, "range": "0.12 eV, 14% of their mean size (0.12 eV without RPBE)"}, "reaction_energy_eV": {"rev-vdW-DF2": 0.43, "r²SCAN+rVV10": 0.45, "optB88-vdW": 0.55, "RPBE": 0.48, "range": "0.12 eV, 25% of their mean size (0.12 eV without RPBE)", "signs": "agree"}, "rates": {"about": "By transition-state theory, at kT/h over the highest in free energy of the top and the two sides, with no tunnelling, diffusion or count of equivalent paths. Where two fragments meet, a constant is per site, and is to be multiplied by both coverages. The adsorbate's atoms vibrate harmonically on a rigid slab, with imaginary modes and those under 50 cm⁻¹ raised to that, which understates the entropy of what is loosely bound.", "°C": [200, 300, 400], "forward": {"rev-vdW-DF2_zero_point_change_to_the_top_eV": -0.12, "rev-vdW-DF2_prefactor_over_the_top_at_300_°C_per_s": "2.7e+12", "log10_rate_constant_per_s": {"rev-vdW-DF2": [5.4, 6.7, 7.6], "r²SCAN+rVV10": [4.1, 5.6, 6.7], "optB88-vdW": [4.8, 6.2, 7.2], "RPBE": [4.5, 5.9, 6.9], "range": [1.3, 1.1, 0.9], "range_without_RPBE": [1.3, 1.1, 0.9]}}, "backward": {"rev-vdW-DF2_zero_point_change_to_the_top_eV": -0.11, "rev-vdW-DF2_prefactor_over_the_top_at_300_°C_per_s": "1.6e+12", "log10_rate_constant_per_s": {"rev-vdW-DF2": [9.6, 10.1, 10.4], "r²SCAN+rVV10": [8.6, 9.3, 9.7], "optB88-vdW": [10.3, 10.6, 10.9], "RPBE": [9.3, 9.8, 10.2], "range": [1.7, 1.3, 1.2], "range_without_RPBE": [1.7, 1.3, 1.2]}}}, "in_rev-vdW-DF2": {"apart": {"Si2H6*": "Si to 1 Co and 1 Si (×2); H to 1 Co (×2)", "Cl*": "Cl to 1 Co and 1 Si", "HCl*": "Cl to 1 Co", "SiH3SiH2*": "Si to 2 Co and 3 Si; H to 1 Co (×2); Si to 1 Co and 1 Si"}, "along_the_path": {"before": {"eV_against_the_top_on_the_structures_mesh": -0.65, "parting_Si5–H6_Å": 1.62, "forming_H6–Cl9_Å": 2.84, "bonded": "Si to 1 Co; H to 1 Co (×2); Si to 1 Co and 1 Si; H to 1 Si; Cl to 1 Co"}, "top": {"eV_against_the_top_on_the_structures_mesh": 0.0, "parting_Si5–H6_Å": 2.07, "forming_H6–Cl9_Å": 1.51, "bonded": "Si to 1 Co; H to 1 Co (×2); Si to 1 Co and 1 Si; Cl to 1 Co"}, "after": {"eV_against_the_top_on_the_structures_mesh": -0.08, "parting_Si5–H6_Å": 2.77, "forming_H6–Cl9_Å": 1.32, "bonded": "Si to 1 Co; H to 1 Co (×2); Si to 1 Co and 2 Si; Cl to 1 Co"}}, "at_the_top": {"bonds_to_the_slab_Å": {"Si1–Co(s)": [2.32], "H2–Co(s)": [1.52], "Si5–Co(s)": [2.31], "Si5–Si(s)": [2.38], "H8–Co(s)": [1.53], "Cl9–Co(s)": [2.31]}, "own_bonds_Å": {"Si1–H2": 1.88, "Si1–H3": 1.5, "Si1–H4": 1.5, "Si1–Si5": 2.4, "Si5–H7": 1.51, "Si5–H8": 1.81, "H6–Cl9": 1.51}, "bader_charge_e": -0.21, "bader_charges_e": {"Si1": 1.63, "H2": -0.26, "H3": -0.64, "H4": -0.65, "Si5": 0.87, "H6": 0.15, "H7": -0.6, "H8": -0.33, "Cl9": -0.39}, "work_function_eV": {"clean": 4.79, "with_it": 4.96}, "d_band_centre_of_the_bonded_atoms_when_clean_eV": -1.05, "largest_move_of_a_slab_atom_Å": 0.17, "wavenumbers_cm-1": "526i 61 88 143 174 216 230 248 300 332 383 398 413 498 587 640 678 694 745 883 896 917 1809 1850 2045 2076 2083", "structure_Å": "Si1 0.00 0.00 2.14; H2 -0.98 -1.45 1.46; H3 0.97 -0.87 2.90; H4 -1.11 0.32 3.10; Si5 1.18 2.08 1.92; H6 -0.04 3.75 2.06; H7 1.58 2.66 3.25; H8 2.91 2.41 1.49; Cl9 -0.61 5.12 2.33; Co(s) -0.64 -0.89 0.10; Si(s) 0.29 3.23 0.03; Co(s) 2.51 2.14 0.03; Co(s) -0.71 5.36 0.04"}}, "run_times": ["a search for a fragment's poses with the learned potential PET-MAD (104 atoms): 581 s on 16 vCPUs (AMD EPYC).", "a search for a step's saddles with the learned potential PET-MAD (105 atoms): 2,643 s on 16 vCPUs (AMD EPYC).", "rev-vdW-DF2 search for a saddle and its ends in our DFT code, with the learned potential PET-MAD choosing the steps, 4 runs (105 atoms): 200 to 701 s each on 16 vCPUs (AMD EPYC).", "rev-vdW-DF2 relaxation of a slab in our DFT code (96 atoms): 26 s on 16 vCPUs (AMD EPYC).", "rev-vdW-DF2 single point on a slab in our DFT code, with a search for lower electronic states, 3 runs (96 to 105 atoms): 18 to 493 s each on 16 vCPUs (AMD EPYC).", "r²SCAN+rVV10 single point on a slab in our DFT code, with a search for lower electronic states, 2 runs (96 to 105 atoms): 173 to 284 s each on 16 vCPUs (AMD EPYC).", "optB88-vdW single point on a slab in our DFT code, with a search for lower electronic states, 2 runs (96 to 105 atoms): 42 to 78 s each on 16 vCPUs (AMD EPYC).", "RPBE single point on a slab in our DFT code, with a search for lower electronic states, 2 runs (96 to 105 atoms): 36 to 58 s each on 16 vCPUs (AMD EPYC).", "searches for saddles and their ends with a learned potential, and not DFT (105 atoms): 21 s on one shared H100.", "rev-vdW-DF2 force constants of an adsorbate by finite differences in our DFT code, 2 runs (105 atoms): 469 to 521 s each on 16 vCPUs (AMD EPYC)."]}